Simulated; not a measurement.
{"formula": "C9H24Ga2N2", "space_group": "P2/c", "property": "electric field gradients and quadrupole couplings", "method": {"name": "r²SCAN+rVV10", "program": "dft", "known_error": "In our tests on 74 crystals, 83 quadrupole couplings of various elements lay typically 10% from the measured ones, and within 25% four times in five, though small ones can be far off."}, "notes": ["The gradients are for atoms at rest. Vzz is the tensor's principal value of largest size. A coupling is the size of eQVzz/h, for the isotope's tabulated quadrupole moment Q (Stone, IAEA, INDC(NDS)-0833, 2021). A site's number counts its element's sites in the structure's order.", "Our tests had no ²H, and no ¹⁴N in a molecule. Where water or a CH₃, NH₃ or NH₄ group turns, a measured coupling is an average, and can be far smaller.", "The remaining notes are on the crystal's structure and ground state.", "In a crystal of molecules, the gap in r²SCAN+rVV10 was typically 35 to 45% narrower than by G₀W₀ in our tests."], "structure": {"cell": {"a": 7.586, "b": 7.204, "c": 12.528, "beta": 114.56}, "sites": [["N", "4g", 0.1711, 0.1941, 0.2909], ["H", "4g", -0.0057, 0.0154, 0.6773], ["H", "4g", 0.1639, 0.3291, 0.8151], ["H", "4g", 0.1655, 0.2819, 0.6205], ["H", "4g", 0.1797, 0.0796, 0.5454], ["H", "4g", 0.1972, 0.2907, 0.9616], ["H", "4g", 0.2249, 0.2154, 0.1397], ["H", "4g", 0.2685, 0.4211, 0.2236], ["H", "4g", 0.3815, 0.3984, 0.9327], ["H", "4g", 0.3454, 0.003, 0.4188], ["H", "4g", 0.3795, 0.2338, 0.6027], ["H", "4g", 0.3655, -0.01, 0.2824], ["H", "4g", 0.4728, 0.1786, 0.3798], ["Ga", "4g", 0.1125, 0.3669, 0.4096], ["C", "2e", 0, 0.0728, 0.25], ["C", "4g", 0.1687, 0.3046, 0.1895], ["C", "4g", 0.2245, 0.3883, 0.9034], ["C", "4g", 0.2214, 0.2262, 0.5594], ["C", "4g", 0.3494, 0.0842, 0.3465]], "relaxed_in": "r²SCAN+rVV10", "starting_structure": "a measured one from the Crystallography Open Database"}, "values": {"sites": {"N": {"Vzz_1e21_V_per_m2": -7.61, "asymmetry": 0.08, "isotope": "14N", "quadrupole_coupling_size_MHz": 3.76, "highest_NQR_line_MHz": 2.9}, "H1": {"Vzz_1e21_V_per_m2": 2.57, "asymmetry": 0.04, "isotope": "2H", "quadrupole_coupling_size_MHz": 0.178, "highest_NQR_line_MHz": 0.135}, "H2": {"Vzz_1e21_V_per_m2": 2.92, "asymmetry": 0.05, "isotope": "2H", "quadrupole_coupling_size_MHz": 0.202, "highest_NQR_line_MHz": 0.154}, "H3": {"Vzz_1e21_V_per_m2": 2.9, "asymmetry": 0.05, "isotope": "2H", "quadrupole_coupling_size_MHz": 0.2, "highest_NQR_line_MHz": 0.152}, "H4": {"Vzz_1e21_V_per_m2": 2.88, "asymmetry": 0.05, "isotope": "2H", "quadrupole_coupling_size_MHz": 0.199, "highest_NQR_line_MHz": 0.152}, "H5": {"Vzz_1e21_V_per_m2": 2.91, "asymmetry": 0.04, "isotope": "2H", "quadrupole_coupling_size_MHz": 0.201, "highest_NQR_line_MHz": 0.153}, "H6": {"Vzz_1e21_V_per_m2": 2.73, "asymmetry": 0.11, "isotope": "2H", "quadrupole_coupling_size_MHz": 0.189, "highest_NQR_line_MHz": 0.147}, "H7": {"Vzz_1e21_V_per_m2": 2.82, "asymmetry": 0.11, "isotope": "2H", "quadrupole_coupling_size_MHz": 0.195, "highest_NQR_line_MHz": 0.151}, "H8": {"Vzz_1e21_V_per_m2": 2.89, "asymmetry": 0.04, "isotope": "2H", "quadrupole_coupling_size_MHz": 0.2, "highest_NQR_line_MHz": 0.152}, "H9": {"Vzz_1e21_V_per_m2": 2.76, "asymmetry": 0.08, "isotope": "2H", "quadrupole_coupling_size_MHz": 0.191, "highest_NQR_line_MHz": 0.147}, "H10": {"Vzz_1e21_V_per_m2": 2.9, "asymmetry": 0.05, "isotope": "2H", "quadrupole_coupling_size_MHz": 0.2, "highest_NQR_line_MHz": 0.152}, "H11": {"Vzz_1e21_V_per_m2": 2.66, "asymmetry": 0.07, "isotope": "2H", "quadrupole_coupling_size_MHz": 0.184, "highest_NQR_line_MHz": 0.141}, "H12": {"Vzz_1e21_V_per_m2": 2.76, "asymmetry": 0.07, "isotope": "2H", "quadrupole_coupling_size_MHz": 0.191, "highest_NQR_line_MHz": 0.146}, "Ga": {"Vzz_1e21_V_per_m2": 21.5, "asymmetry": 0.19, "Vzz_axis": "at 82° to its shortest bond (to C)", "isotope": "69Ga", "quadrupole_coupling_size_MHz": 89.0, "highest_NQR_line_MHz": 44.8}, "C1": {"Vzz_1e21_V_per_m2": -2.51, "asymmetry": 0.68}, "C2": {"Vzz_1e21_V_per_m2": 3.85, "asymmetry": 0.6}, "C3": {"Vzz_1e21_V_per_m2": -1.05, "asymmetry": 0.13}, "C4": {"Vzz_1e21_V_per_m2": -1.19, "asymmetry": 0.22}, "C5": {"Vzz_1e21_V_per_m2": 2.91, "asymmetry": 0.05}}}, "ground_state": {"method": "r²SCAN+rVV10", "program": "dft", "energy_above_hull_meV_per_atom": 160, "magnetic_order": "none"}, "notes_on_the_results": {"notes": ["By Löwdin's projections, Ga's p orbital along the axis of Vzz holds 0.33 electrons, and the two across it 0.55 each on average. These counts move charge from anions to cations, so they compare only between sites with like neighbours, and to about 0.03 electron. In our tests such counts followed large changes of a gradient, but not always those of about 10%.", "The remaining notes are on the crystal's structure and ground state.", "Its volume ends 7% smaller than in the measured structure from which it began. The calculation leaves out thermal and zero-point expansion."]}, "run_times": {"this_property": ["r²SCAN+rVV10 single point with electric field gradients (74 atoms, 60 k-points): 19 s on 16 vCPUs (AMD EPYC).", "r²SCAN+rVV10 single point (74 atoms, 60 k-points): 24 s on 16 vCPUs (AMD EPYC).", "Together these used 11 vCPU-minutes."]}}